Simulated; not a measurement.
{"formula": "Ni5Zn3", "space_group": "Cmmm", "property": "electric field gradients and quadrupole couplings", "method": {"name": "r²SCAN", "program": "our DFT code", "known_error": "In our tests on 74 crystals, none a known magnet or with a U, 83 quadrupole couplings lay typically 10% from the measured ones, but small ones can be far off, and in four salts with nearly degenerate d orbitals Fe's Mössbauer splittings were mostly 1.6 to 3 times too large."}, "notes": ["The gradients are for atoms at rest. Vzz is the tensor's principal value of largest size. A coupling is the size of eQVzz/h, for the isotope's tabulated quadrupole moment Q (Stone, IAEA, INDC(NDS)-0833, 2021). A site's number counts its element's sites in the structure's order.", "The gradients are those of the magnetic state, whose order, uneven filling of the orbitals or slight distortion can give a site a gradient or an asymmetry that the structure's symmetry forbids. Where it makes a site's atoms differ, the largest is given. An NQR line leaves out the hyperfine field of that order, which would split it.", "The remaining notes are on the crystal's structure and ground state.", "r²SCAN can give a metal moments that are too large, or that the real one lacks, and can choose the wrong order."], "caution": "Some of these results are doubtful; see the notes after them.", "values": {"sites": {"Ni1": {"Vzz_1e21_V_per_m2": -0.42, "asymmetry": 0.05, "isotope": "61Ni", "quadrupole_coupling_size_MHz": 1.66, "highest_NQR_line_MHz": 0.832}, "Ni2": {"Vzz_1e21_V_per_m2": 1.55, "asymmetry": 0.81, "isotope": "61Ni", "quadrupole_coupling_size_MHz": 6.05, "highest_NQR_line_MHz": 3.34}, "Ni3": {"Vzz_1e21_V_per_m2": -1.39, "asymmetry": 0.87, "isotope": "61Ni", "quadrupole_coupling_size_MHz": 5.44, "highest_NQR_line_MHz": 3.05}, "Zn1": {"Vzz_1e21_V_per_m2": -2.6, "asymmetry": 0.53, "Vzz_axis": "along a", "isotope": "67Zn", "quadrupole_coupling_size_MHz": 7.68, "highest_NQR_line_MHz": 2.2}, "Zn2": {"Vzz_1e21_V_per_m2": -0.65, "asymmetry": 0.31, "Vzz_axis": "along a", "isotope": "67Zn", "quadrupole_coupling_size_MHz": 1.93, "highest_NQR_line_MHz": 0.568}}}, "structure": {"cell": {"a": 6.684, "b": 7.344, "c": 3.678}, "sites": [["Ni", "2a", 0, 0, 0], ["Ni", "4e", 0.25, 0.25, 0], ["Ni", "4h", 0.2532, 0, 0.5], ["Zn", "2b", 0.5, 0, 0], ["Zn", "4j", 0, 0.2401, 0.5]], "relaxed_in": "r²SCAN", "starting_structure": "a calculated one from the Alexandria database"}, "ground_state": {"method": "r²SCAN", "program": "our DFT code", "energy_above_hull_meV_per_atom": 28, "magnetic_order": "ferromagnetic"}, "notes_on_the_results": {"notes": ["The gradient at Ni1, Ni2 and Ni3 is less sure than the known error says. In our repeats of gradients over 0.3 × 10²¹ V/m² that passed our other checks, our DFT code's and VASP's sizes differed by over a quarter at 17 of 48 sites of Ni and 12 of 44 of Ir, against 4% of all others.", "At Ni1, Ni2 and Ni3, a coarser mesh of k-points may change the gradient by up to a quarter, or by 0.04 × 10²¹ V/m² where it is small.", "Where the asymmetry is near 1, Vzz's sign and axis say little."]}, "run_times": {"this_property": ["Our DFT code, r²SCAN single point with electric field gradients, 2 runs (8 atoms, spin-polarised): 60 s (2,016 k-points) and 2.4 min (4,312 k-points) on 16 vCPUs (AMD EPYC)."]}}